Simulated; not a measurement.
{"formula": "Ca3AlSb3", "space_group": "Pnma", "property": "refractive index and optical absorption", "method": {"name": "r²SCAN+rVV10 by independent particles, moved to HSE06's gap, without excitons, local fields, phonons or spin–orbit coupling", "program": "dft", "known_error": "In our tests on 54 crystals with direct gaps over 1.2 eV, it missed the refractive index measured below the gap by 3% on average, while Abbe numbers were about a quarter too high, and absorption near the edge was often only half the measured."}, "notes": ["If p, d or f levels of Sb form a band edge, spin–orbit coupling mixes them, which can brighten a weak or forbidden transition, though not one that parity forbids, and can shrink the spread between polarisations.", "The remaining notes are on the crystal's structure and ground state.", "Without spin–orbit coupling, a narrow gap in r²SCAN+rVV10 of a compound of Sb, Te, Hg or Tl can be too wide as well as too narrow.", "With spin–orbit coupling a gap in r²SCAN+rVV10 is usually too narrow, so it needn't be nearer the real one than the gap without."], "caution": "Some of these results are doubtful; see the notes after them.", "structure": {"cell": {"a": 12.851, "b": 4.486, "c": 14.225}, "sites": [["Ca", "4c", 0.0597, 0.25, 0.111], ["Ca", "4c", 0.2723, 0.25, 0.2797], ["Ca", "4c", 0.3492, 0.25, 0.9956], ["Al", "4c", 0.0667, 0.25, 0.7029], ["Sb", "4c", 0.0402, 0.25, 0.3509], ["Sb", "4c", 0.1128, 0.25, 0.8898], ["Sb", "4c", 0.2556, 0.25, 0.6194]], "relaxed_in": "r²SCAN+rVV10", "starting_structure": "a calculated one from the Materials Project"}, "values": {"refractive_index_at_long_wavelengths": 3.23, "electronic_permittivity": 10.4, "refractive_index_at_589_nm": 4.3, "refractive_index_at_589_nm_by_polarisation": {"along a": 4.09, "along b": 4.25, "along c": 4.57}, "birefringence_at_long_wavelengths": 0.063, "birefringence_at_589_nm": 0.478, "abbe_number": null, "onset_of_direct_absorption_at_1_per_μm_eV": 1.51, "onset_above_band_gap_eV": 0.74, "onset_of_direct_absorption_at_10_per_μm_eV": 2.13, "direct_absorption_at_589_nm_per_μm": 8.3, "efficiency_of_an_ideal_solar_cell_0.5_μm_thick_by_direct_absorption_percent": 14.8}, "ground_state": {"method": "r²SCAN+rVV10", "program": "dft", "energy_above_hull_meV_per_atom": 0, "magnetic_order": "none"}, "notes_on_the_results": {"notes": ["Every transition is moved up by 0.19 eV, which makes the least direct gap 0.76 eV, as in HSE06. That is also its band gap.", "The transition across r²SCAN+rVV10's least direct gap, at Γ, is forbidden or nearly so: its Kane energy 2|p|²/m is under 0.01 eV. The first transition at that point whose mean Kane energy is 1 eV or more lies 1.42 eV higher.", "Direct absorption that is under 1 per μm, but can still matter in a thick piece, begins at the least direct gap of 0.76 eV.", "Some polarisation reaches 1 per μm at 1.23 eV, and at 1.67 eV all of them do, a spread of 0.43 eV. By axis, it is first reached at 1.52 eV along a, 1.23 eV along b and 1.67 eV along c. In between, the strongest absorption falls back to 1.3 per μm, at 1.46 eV.", "Up to 8 eV, the mean ε₂, smoothed, has a peak of 19 at 3.5 eV.", "Light of 589 nm lies above the direct gap, so the index there is the real part of a complex one, which we haven't tested and which can change fast with the wavelength. The mean index rises by 0.4288 from 656 to 486 nm, for an Abbe number of 7.7, which doesn't count, since the crystal absorbs at or near those wavelengths.", "Sunlight (AM1.5G) offers 56.7 mA/cm² above the band gap of 0.76 eV, of which a film 500 nm thick on a mirror, with no reflection at its front, absorbs 34.0. With only the radiative loss of a perfect absorber with that gap, a film's efficiency would be 14.8%.", "Spin–orbit coupling, which is left out, narrows the least direct gap by 0.20 eV, and may move the onsets by as much. The absorption at 589 nm could then be much stronger.", "The onsets share the error of HSE06's gap. In our tests on 27 semiconductors to which it gave under 1 eV, HSE06 missed the measured gap by 0.2 eV on average.", "The remaining notes are on the crystal's structure and ground state.", "The ground state's band edges weren't searched for again with spin–orbit coupling, so its gap with that may be too wide."]}, "run_times": {"this_property": ["HSE06 single point with band energies (28 atoms, 10 k-points, bands at 3 k-points): 38 s on 32 vCPUs (AMD EPYC).", "r²SCAN+rVV10 single point with independent-particle optics, 2 runs (28 atoms, 40 k-points): 42 s (1 k-point for the optics, 104 empty bands) and 21 min (204 empty bands) on 16 vCPUs (AMD EPYC).", "Together these used 6.2 vCPU-hours."]}}